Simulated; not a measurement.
{"formula": "Na3AgNp3S8", "space_group": "R-3m", "property": "magnetic ground state among collinear orders", "method": {"name": "r²SCAN", "program": "dft", "known_error": "On compounds of Ce, Yb and the actinides in our tests, it told rightly whether a magnet has a net moment or is an antiferromagnet in 29 of 41, and gave moments to 30 of 43 that have no magnetic order."}, "notes": ["The moments are spins alone, and a site's is that within a sphere whose radius is about 0.4 of its atom's shortest bond.", "A label such as S2 counts that element's sites, in the structure's order.", "The values with spin–orbit coupling rest on a further run, with no atom moved and the spins started along c. All the others leave it out. A small change in an actinide's spin doesn't show that the coupling matters little.", "A partly filled 5f shell has several states in r²SCAN, and a calculation can end in one that is up to 0.1 eV per atom above the lowest, with another gap and another ranking of the magnetic orders.", "The moments on neptunium are the spins alone, without the orbital moment, which opposes the spin and is usually as large or larger. The real moments on neptunium, and their order, may be quite different, or they may vanish.", "The fillings of the 5f orbitals in these states weren't compared, so some of the difference between them may not be a coupling of the spins.", "r²SCAN puts the filled 5f levels of neptunium too high and the empty ones too low, so the real gap may be much wider than r²SCAN's."], "caution": "Some of these results are doubtful; see the notes after them.", "structure": {"cell": {"a": 7.921, "c": 19.792}, "sites": [["Na", "9d", 0.5, 0, 0.5], ["Ag", "3a", 0, 0, 0], ["Np", "9e", 0.5, 0, 0], ["S", "6c", 0, 0, 0.2545], ["S", "18h", 0.1589, 0.8411, 0.5918]], "relaxed_in": "r²SCAN", "starting_structure": "a calculated one from the Alexandria database"}, "values": {"magnetic_order": "antiferromagnetic", "kind_of_order_is_decided_in_this_method": false, "net_moment_μB_per_formula_unit": 0.0, "site_moments_μB": {"Np": [2.95, -2.95], "S2": [0.08, -0.08, 0.0]}, "with_spin_orbit": {"sizes_of_spin_moments_μB": {"Np": 2.77}}, "without_it_on_the_same_k_points": {"sizes_of_spin_moments_μB": {"Np": 2.95}}, "list_of_orders": [{"order": "the ground state's order (spins opposed in 2/3 of the Np–Np pairs at 3.96 Å, 1/3 at 6.86 Å and 1/3 at 6.98 Å)", "energy_meV_per_magnetic_atom": -60}, {"order": "spins opposed in 2/3 of the Np–Np pairs at 3.96 Å, 2/3 at 6.86 Å and 1/3 at 6.98 Å", "energy_meV_per_magnetic_atom": -60}, {"order": "spins opposed in 2/3 of the Np–Np pairs at 3.96 Å, 1/3 at 6.86 Å and 2/3 at 6.98 Å", "energy_meV_per_magnetic_atom": -60}, {"order": "spins opposed in 2/3 of the Np–Np pairs at 3.96 Å, 2/3 at 6.86 Å and 2/3 at 6.98 Å", "energy_meV_per_magnetic_atom": -60}, {"order": "parallel spins", "energy_meV_per_magnetic_atom": 0}]}, "ground_state": {"method": "r²SCAN", "program": "dft", "energy_above_hull_meV_per_atom": 69}, "notes_on_the_results": {"notes": ["By their coarse meshes of k-points, the list's energies can be several meV off.", "The magnetic order is undecided, since the lowest states are too close to rank with confidence. One of them has a net moment of 3.0 μB per formula unit, and the values are for another. Spins are opposed in 2/3 of the Np–Np pairs at 3.96 Å. The spins form (110) layers 2.0 Å apart, two up and two down.", "This is the lowest state found from six collinear starts. The list's distances and energies, per Np, are from rougher runs with fewer k-points, on the structure relaxed from parallel spins. With the full k-points, and relaxed only where that promised a gain, this state lies 61 meV per Np below parallel spins. Relaxing this order promised next to no gain, so its structure is the one to which the parallel start relaxed. The gap depends on the order: in r²SCAN and on the same k-points, another state, with a net moment of 3.0 μB per formula unit, has a gap that is 0.15 eV narrower. The list leaves out further states, from +0.4 up.", "The ground state's band edges weren't searched for again with spin–orbit coupling, so its gap with that may be too wide."]}}